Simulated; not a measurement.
{"material": "amorphous SiO₂/largely crystalline HfO₂ with an oxide layer of 75% Zr and 25% Ce", "family": "dipole layers between amorphous silica and largely crystalline hafnia", "design": {"dopant": "Ce", "codopant": "Zr", "share": 75}, "added_cations_1e14_per_cm2": {"Ce": 1.81, "Zr": 5.44}, "method": "Learned potentials made this structure. NEP89 quenched the two films, and PET-MAD relaxed them, and then, with every mass set to 25 u, melted the middle of the stack at 5000 K, held it at 3200 K for 4.5 ps, cooled it to 1400 K in 9 ps and then to 100 K, and relaxed it. r²SCAN at 500 eV (PAW, Γ point, dipole correction) then relaxed it for up to 12 steps, towards 0.12 eV/Å. Atoms tagged 0 stayed where the potentials put them, and those tagged 2 moved as one body. The undoped stacks' and crystalline oxides' values were calculated beforehand in the DFT code, with the same PAW files. A threshold shift is the vacuum step of a blank, which is the same stack with a layer of HfO₂, less this stack's.", "check_against_measurements": "This method missed its check: for six elements, differences between mean shifts were 0.32 V off, where 0.25 was allowed and predicting no change gives 0.44. That supports a large change's direction, and not its size. The other quantities are unchecked. No measured shift was compared for Ce. No measured shift was compared for Zr.", "limits": "There is no silicon channel, gate metal or fixed charge, and the layer was put at the interface by hand. The potentials have no explicit long-range electrostatics. PET-MAD's energies favour large dipoles more than r²SCAN's do, so it probably exaggerates differences between layers. The slab's free faces can set its gap. The melt's height is fixed by an assumed volume for each oxide, which the added thickness mostly repeats.", "note": "This is one small glass. Its step scatters from glass to glass by 0.6 to 1.2 V, depending on the layer, so only the mean of many is a prediction. A state's shares are as the DFT code divides it among the atoms, and another division would give other shares.", "zero_of_the_shifts": "The blank only adds HfO₂ to HfO₂, which should shift nothing, yet its vacuum step lies 0.26 ± 0.05 V from that of the stack with no layer, for an unknown cause. So the zero of these shifts is unsure by about that much, and those from the blank were mostly more negative than the measured ones.", "threshold_shift_of_all_cells_V": {"mean": -0.289, "standard_error": 0.06, "cells": 124, "mean_from_the_stack_with_no_layer": -0.02}, "r2SCAN": {"vacuum_step_hafnia_less_silica_eV": -1.777, "slab_gap_eV": 1.677, "highest_filled_state_shares": {"Si": 0.0, "O": 0.95, "Hf": 0.04, "Zr": 0.0, "Ce": 0.0}, "lowest_empty_state_shares": {"Si": 0.0, "O": 0.03, "Hf": 0.0, "Zr": 0.0, "Ce": 0.96}, "threshold_shift_V": -0.245, "largest_force_left_eV_per_angstrom": 0.117, "dopants": {"Ce": {"effective_coordination_number": 4.44, "oxygen_bond_angstrom": 2.211, "share_of_its_oxygens_on_Si": 0.4, "share_of_its_oxygens_on_Hf": 0.4}, "Zr": {"effective_coordination_number": 5.22, "oxygen_bond_angstrom": 2.064, "share_of_its_oxygens_on_Si": 0.27, "share_of_its_oxygens_on_Hf": 0.58}}, "Si_O_Si_bridges": 43, "oxygens_on_one_Si": 10, "O_O_bonds": 0}, "structure_from_the_learned_potentials": {"cell_angstrom": [10.5, 10.5, 29.0], "elements": "Si O Si O Si O Si Si O O O Si O Si O O O Si O O O O Si O Si O O O O Si O O O O O O Si Si Si Si Si O O O O O Si O O O O O O O O O Si O O O Si Si O O O Si O Si O O Si Si O O Hf Hf O O Hf O Hf O O O O Hf Hf O Hf O Hf O O Hf O O O O O Hf O Hf O O O O Hf O O O O Hf O O Hf O O Hf Hf O O Hf O Hf Hf O Hf O O O Hf O O O Hf O O O O O O Hf Hf O O O O O Zr O Zr O Ce Zr O O O Zr O Zr O Ce O O O Zr O O", "tags": "010100001111110111111101100110010010111010000111100000100001010011010010121221122121122112221112211121211111221211112211122212121221221222121222111111111111111111111111", "positions_angstrom": [[3.743, 9.258, 7.162], [4.475, 3.878, 10.957], [0.996, 9.025, 6.32], [4.47, 1.213, 10.704], [5.669, 6.847, 7.328], [3.729, 0.395, 7.375], [1.188, 6.043, 6.001], [9.689, 3.949, 5.769], [8.951, 1.557, 13.145], [4.138, 6.472, 11.669], [6.702, 5.724, 13.117], [8.725, 0.847, 9.162], [1.865, 9.884, 10.439], [1.368, 3.669, 10.559], [6.398, 7.084, 8.753], [9.372, 3.114, 18.332], [4.864, 9.124, 11.665], [7.439, 4.748, 12.037], [0.198, 4.37, 9.706], [9.078, 9.809, 9.592], [9.026, 4.838, 12.437], [7.077, 3.162, 12.08], [3.985, 4.706, 6.122], [1.973, 6.456, 15.322], [5.111, 0.26, 11.876], [5.349, 4.508, 5.196], [6.988, 3.467, 7.03], [8.687, 1.69, 10.541], [4.426, 0.581, 13.294], [10.188, 5.199, 8.435], [9.614, 4.097, 7.397], [10.109, 8.546, 16.64], [8.946, 6.193, 8.72], [3.477, 3.138, 6.361], [0.536, 7.804, 9.944], [4.702, 2.614, 8.442], [3.619, 4.931, 11.91], [9.671, 8.589, 10.509], [4.072, 2.622, 9.965], [4.295, 1.884, 7.058], [7.854, 1.734, 11.95], [2.595, 9.152, 6.012], [4.532, 5.652, 7.372], [8.241, 4.316, 5.064], [0.747, 9.041, 7.931], [2.467, 2.823, 9.698], [4.007, 7.918, 12.402], [8.356, 7.644, 10.701], [10.298, 9.154, 11.92], [8.18, 1.117, 6.026], [0.695, 7.567, 5.654], [9.844, 1.242, 8.035], [0.072, 10.287, 5.832], [0.232, 5.026, 5.183], [1.514, 0.219, 13.098], [2.716, 5.594, 5.597], [6.854, 4.629, 5.879], [5.634, 1.477, 6.245], [7.288, 1.22, 8.437], [6.72, 0.554, 11.936], [9.772, 1.103, 6.384], [9.451, 4.79, 13.999], [5.046, 8.304, 6.825], [3.22, 8.6, 8.555], [7.202, 5.302, 10.532], [7.675, 6.567, 9.653], [6.85, 6.189, 6.388], [1.685, 8.792, 9.22], [0.929, 5.877, 7.612], [10.278, 2.436, 5.585], [1.404, 9.532, 11.996], [7.044, 1.832, 6.94], [1.697, 1.371, 20.122], [3.063, 3.115, 21.923], [5.556, 1.33, 17.74], [1.814, 6.607, 23.51], [5.918, 4.861, 23.933], [1.754, 4.919, 19.995], [2.983, 10.174, 19.803], [0.668, 4.858, 23.936], [1.815, 3.109, 23.51], [9.43, 4.825, 20.279], [8.313, 3.108, 21.924], [6.938, 8.352, 20.026], [9.338, 6.475, 18.249], [9.726, 8.357, 22.405], [7.065, 3.109, 23.51], [5.681, 7.867, 16.273], [2.928, 3.043, 19.806], [0.67, 8.358, 23.93], [4.477, 8.361, 22.405], [5.592, 10.111, 22.12], [4.227, 5.003, 20.009], [5.367, 4.792, 18.29], [7.175, 1.245, 16.345], [0.67, 1.359, 23.932], [8.312, 6.612, 21.923], [9.441, 1.393, 20.288], [1.279, 6.728, 18.153], [5.558, 8.352, 18.479], [3.111, 4.862, 23.882], [7.989, 6.504, 19.774], [0.34, 6.606, 22.12], [4.151, 1.345, 20.359], [4.268, 8.353, 20.246], [1.733, 8.404, 20.087], [7.987, 10.108, 19.841], [9.449, 8.351, 20.25], [0.342, 3.109, 22.119], [3.061, 10.108, 21.922], [0.266, 4.73, 16.606], [9.727, 4.857, 22.406], [4.393, 2.927, 18.394], [2.939, 9.243, 15.715], [0.238, 8.493, 18.69], [8.367, 3.954, 14.889], [8.362, 1.363, 23.881], [1.813, 10.108, 23.507], [0.173, 6.665, 16.154], [4.183, 5.056, 16.525], [4.397, 1.434, 16.121], [9.727, 1.36, 22.406], [5.919, 1.359, 23.935], [7.063, 6.61, 23.508], [7.973, 3.081, 19.842], [3.112, 8.359, 23.88], [2.816, 6.714, 19.755], [3.111, 1.361, 23.875], [9.424, 10.196, 18.436], [8.359, 4.86, 23.878], [4.477, 4.86, 22.406], [4.462, 10.173, 18.331], [8.362, 8.36, 23.882], [8.311, 10.111, 21.924], [0.252, 4.826, 18.664], [5.591, 3.11, 22.121], [3.062, 6.61, 21.923], [5.92, 8.362, 23.932], [9.384, 6.309, 14.636], [0.338, 10.108, 22.12], [6.88, 4.73, 19.986], [4.479, 1.359, 22.404], [7.065, 10.11, 23.511], [5.591, 6.611, 22.118], [1.49, 3.064, 18.266], [6.5, 6.506, 18.322], [2.433, 8.363, 12.487], [9.784, 1.283, 16.357], [3.239, 0.516, 14.854], [3.856, 7.195, 18.03], [0.318, 1.371, 18.651], [1.462, 10.166, 18.305], [2.543, 4.177, 15.385], [3.706, 7.473, 15.914], [7.91, 9.08, 14.85], [0.777, 2.604, 11.615], [0.376, 4.001, 14.039], [0.394, 1.986, 13.382], [6.917, 1.348, 19.532], [8.412, 2.816, 16.481], [7.024, 9.74, 17.883], [6.882, 7.36, 14.498], [3.536, 4.508, 13.485], [4.582, 7.685, 13.921], [6.83, 3.399, 17.745], [8.541, 10.098, 16.462], [1.912, 2.071, 14.878], [2.104, 4.887, 11.324]]}, "structure_after_r2SCAN": {"cell_angstrom": [10.5, 10.5, 29.0], "elements": "Si O Si O Si O Si Si O O O Si O Si O O O Si O O O O Si O Si O O O O Si O O O O O O Si Si Si Si Si O O O O O Si O O O O O O O O O Si O O O Si Si O O O Si O Si O O Si Si O O Hf Hf O O Hf O Hf O O O O Hf Hf O Hf O Hf O O Hf O O O O O Hf O Hf O O O O Hf O O O O Hf O O Hf O O Hf Hf O O Hf O Hf Hf O Hf O O O Hf O O O Hf O O O O O O Hf Hf O O O O O Zr O Zr O Ce Zr O O O Zr O Zr O Ce O O O Zr O O", "tags": "010100001111110111111101100110010010111010000111100000100001010011010010121221122121122112221112211121211111221211112211122212121221221222121222111111111111111111111111", "positions_angstrom": [[3.743, 9.258, 7.162], [4.499, 3.972, 10.818], [0.996, 9.025, 6.32], [4.456, 1.292, 10.681], [5.669, 6.847, 7.328], [3.729, 0.395, 7.375], [1.188, 6.043, 6.001], [9.689, 3.949, 5.769], [8.937, 1.627, 13.12], [4.12, 6.579, 11.434], [6.751, 5.843, 12.955], [8.726, 0.861, 9.158], [1.819, 9.967, 10.39], [1.345, 3.67, 10.555], [6.398, 7.084, 8.753], [9.711, 3.505, 17.832], [4.906, 9.199, 11.409], [7.474, 4.798, 11.933], [0.174, 4.36, 9.7], [9.072, 9.827, 9.614], [9.086, 4.962, 12.184], [7.11, 3.224, 12.068], [3.985, 4.706, 6.122], [2.274, 6.692, 14.847], [5.158, 0.302, 11.75], [5.349, 4.508, 5.196], [6.988, 3.467, 7.03], [8.721, 1.754, 10.501], [4.504, 0.512, 13.202], [10.188, 5.199, 8.435], [9.614, 4.097, 7.397], [10.503, 8.993, 16.114], [8.946, 6.193, 8.72], [3.477, 3.138, 6.361], [0.549, 7.821, 9.949], [4.702, 2.614, 8.442], [3.642, 5.038, 11.727], [9.682, 8.605, 10.512], [4.051, 2.675, 9.925], [4.295, 1.884, 7.058], [7.882, 1.795, 11.899], [2.595, 9.152, 6.012], [4.532, 5.652, 7.372], [8.241, 4.316, 5.064], [0.747, 9.041, 7.931], [2.447, 2.839, 9.68], [4.054, 8.02, 12.176], [8.356, 7.652, 10.703], [10.318, 9.172, 11.922], [8.18, 1.117, 6.026], [0.695, 7.567, 5.654], [9.844, 1.242, 8.035], [0.072, 10.287, 5.832], [0.232, 5.026, 5.183], [1.525, 0.267, 13.1], [2.716, 5.594, 5.597], [6.854, 4.629, 5.879], [5.634, 1.477, 6.245], [7.288, 1.22, 8.437], [6.759, 0.604, 11.832], [9.772, 1.103, 6.384], [9.635, 5.066, 13.697], [5.046, 8.304, 6.825], [3.22, 8.6, 8.555], [7.166, 5.285, 10.429], [7.679, 6.579, 9.628], [6.85, 6.189, 6.388], [1.685, 8.819, 9.216], [0.929, 5.877, 7.612], [10.278, 2.436, 5.585], [1.412, 9.613, 11.961], [7.044, 1.832, 6.94], [2.071, 1.84, 19.691], [3.437, 3.565, 21.441], [5.79, 1.861, 17.404], [2.188, 7.057, 23.027], [6.291, 5.312, 23.451], [2.091, 5.378, 19.534], [3.394, 10.614, 19.326], [1.042, 5.308, 23.454], [2.189, 3.559, 23.027], [9.785, 5.254, 19.784], [8.686, 3.559, 21.441], [7.301, 8.754, 19.628], [9.77, 6.92, 17.749], [10.1, 8.807, 21.923], [7.438, 3.56, 23.028], [5.978, 8.191, 15.839], [3.264, 3.535, 19.356], [1.044, 8.808, 23.448], [4.851, 8.811, 21.923], [5.965, 10.561, 21.638], [4.583, 5.411, 19.65], [5.673, 5.329, 17.898], [7.411, 1.556, 16.073], [1.044, 1.81, 23.45], [8.685, 7.062, 21.441], [9.811, 1.84, 19.822], [1.724, 7.194, 17.646], [5.98, 8.73, 18.049], [3.484, 5.313, 23.399], [8.396, 6.94, 19.292], [0.714, 7.056, 21.638], [4.557, 1.817, 19.809], [4.62, 8.799, 19.779], [2.109, 8.879, 19.58], [8.414, 10.494, 19.331], [9.854, 8.823, 19.707], [0.716, 3.56, 21.637], [3.435, 10.559, 21.44], [0.619, 5.166, 16.175], [10.101, 5.308, 21.924], [4.647, 3.49, 17.9], [3.161, 9.358, 15.626], [0.665, 8.988, 18.144], [8.455, 4.505, 14.682], [8.735, 1.813, 23.399], [2.187, 10.558, 23.024], [0.509, 7.09, 15.643], [4.47, 5.46, 16.077], [4.563, 1.753, 15.842], [10.101, 1.81, 21.923], [6.293, 1.81, 23.453], [7.437, 7.06, 23.026], [8.303, 3.507, 19.364], [3.486, 8.81, 23.398], [3.163, 7.155, 19.336], [3.485, 1.811, 23.392], [9.859, 10.719, 17.893], [8.732, 5.311, 23.396], [4.851, 5.311, 21.924], [4.94, 10.548, 17.917], [8.736, 8.81, 23.399], [8.685, 10.561, 21.442], [0.597, 5.296, 18.195], [5.965, 3.56, 21.639], [3.436, 7.06, 21.441], [6.294, 8.812, 23.45], [9.741, 6.639, 14.154], [0.712, 10.559, 21.637], [7.245, 5.186, 19.542], [4.853, 1.81, 21.922], [7.439, 10.56, 23.028], [5.964, 7.062, 21.636], [1.858, 3.53, 17.777], [6.992, 6.912, 17.816], [2.495, 8.459, 12.374], [10.009, 1.69, 15.606], [3.361, 0.645, 14.766], [4.42, 7.32, 17.736], [0.707, 1.838, 18.245], [1.9, 10.677, 17.818], [2.704, 4.366, 15.175], [3.997, 7.573, 15.597], [8.205, 9.314, 14.423], [0.774, 2.617, 11.62], [0.443, 4.122, 13.85], [0.41, 2.043, 13.443], [7.311, 1.715, 19.046], [8.614, 3.162, 16.069], [7.595, 9.868, 17.426], [7.094, 7.638, 14.084], [3.667, 4.63, 13.3], [4.76, 7.816, 13.636], [7.106, 3.801, 17.377], [8.864, 10.438, 15.932], [2.092, 2.261, 14.73], [2.101, 4.929, 11.248]]}, "run_times": ["melt and quench of 2 cells with the learned potential PET-MAD, 64 runs (168 atoms): 2,177 to 7,781 s each on 4 vCPUs (AMD EPYC, Intel Xeon).", "r²SCAN relaxation, 128 runs (168 atoms): 385 to 3,536 s each on 16 vCPUs (AMD EPYC, Intel Xeon).", "HSE06 single point, 4 runs (168 atoms): 550 to 2,776 s each on 16 vCPUs (AMD EPYC, Intel Xeon)."]}